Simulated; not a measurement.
{"formula": "Li6NBr2Cl", "space_group": "I4/m", "property": "effective masses", "method": {"name": "r²SCAN without spin–orbit coupling or phonons, as the bare bands' conductivity masses, averaged over each edge's carriers at 300 K", "program": "The DFT code and BoltzTraP2 26.3.1", "known_error": "We have no test on bands as narrow as its holes', whose masses depend strongly on the functional, and whose real carriers often hop as small polarons, while in our tests the electrons' masses of 12 semiconductors were 8% off HSE06's."}, "notes": ["A carrier's mass is the harmonic mean over directions.", "The distance to the next band is the least at one k-point, among the states within 0.1 eV of the edge.", "Coordinates of k are in the reciprocal axes of the conventional cell.", "The remaining notes are on the crystal's structure and ground state.", "The gap in r²SCAN is typically 20 to 30% too narrow, by our tests."], "structure": {"cell": {"a": 6.167, "c": 8.728}, "sites": [["Li", "4e", 0, 0, 0.2178], ["Li", "8h", 0.1407, 0.2763, 0], ["N", "2a", 0, 0, 0], ["Br", "4d", 0, 0.5, 0.25], ["Cl", "2b", 0, 0, 0.5]], "relaxed_in": "r²SCAN", "starting_structure": "a calculated one, made by putting other elements into a structure from the Materials Project or the Crystallography Open Database and relaxing it with the learned potential PET-OMat"}, "values": {"electron_mass_mₑ": 0.39, "electron_masses_by_direction_mₑ": {"in the ab plane": 0.4, "along c": 0.38}, "electron_density_of_states_mass_mₑ": 0.38, "effective_density_of_conduction_states_at_300_K_per_cm3": 6e+18, "conduction_bottom_at": "Γ", "distance_to_the_next_conduction_band_eV": 1.22, "hole_mass_mₑ": 8.9, "hole_masses_by_direction_mₑ": {"in the ab plane": 7.4, "along c": 15}, "hole_density_of_states_mass_mₑ": 9.7, "effective_density_of_valence_states_at_300_K_per_cm3": 7.6e+20, "valence_top_at": "zone-boundary point k = (0.5, 0.5, 0)", "distance_to_the_next_valence_band_eV": 0.0}, "ground_state": {"method": "r²SCAN", "program": "dft", "energy_above_hull_meV_per_atom": 27, "magnetic_order": "none"}, "run_times": {"this_property": ["r²SCAN single point with band energies, 3 runs (10 atoms, 4×4×4 k-mesh): from 5 s (bands at 48 k-points) to 11 s (bands at 106 k-points) on 4 vCPUs, summing to 23 s.", "r²SCAN single point with band energies, 3 runs (10 atoms, 4×4×4 k-mesh): from 6 s (bands at 291 k-points) to 7 s (bands at 320 k-points) on 16 vCPUs (Intel Xeon), summing to 19 s.", "BoltzTraP2, band interpolation and Boltzmann transport (10 atoms, 4 bands, 435 irreducible k-points): 21 s on 4 vCPUs (AMD EPYC).", "Together these used 8.0 vCPU-minutes."]}}